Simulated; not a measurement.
{"formula": "Na3Ni2FeO6", "space_group": "C2/m", "property": "band gap", "method": {"name": "HSE06, without phonons or spin–orbit coupling", "program": "dft", "known_error": "In our tests on 44 magnetic insulators of 3d metals, HSE06 missed the measured gap, mostly an edge of absorption, by 0.7 eV on average, and was usually too wide."}, "notes": ["Whether the gap is direct is judged in the zone of the magnetic cell, which is twice as large as the crystal's primitive cell and folds its bands.", "The remaining notes are on the crystal's structure and ground state.", "r²SCAN+U can choose the wrong magnetic order, or give one to a crystal that really has none."], "values": {"band_gap_eV": 2.13, "gap_type": "indirect", "least_direct_gap_eV": 2.22, "sizes_of_the_largest_moments_within_atomic_spheres_μB": {"Fe": 4.01, "Ni": 0.93, "O": 0.24}}, "structure": {"cell": {"a": 5.307, "b": 8.674, "c": 5.611, "beta": 110.15}, "sites": [["Na", "2a", 0, 0, 0], ["Na", "4g", 0, 0.3323, 0], ["Ni", "4h", 0, 0.1668, 0.5], ["Fe", "2d", 0, 0.5, 0.5], ["O", "4i", 0.2176, 0, 0.6927], ["O", "8j", 0.219, 0.3269, 0.7031]], "relaxed_in": "r²SCAN+U (U = 2.4 eV on Ni and 2.5 eV on Fe)", "starting_structure": "a calculated one from the Alexandria database"}, "ground_state": {"method": "r²SCAN+U", "program": "dft", "energy_above_hull_meV_per_atom": 11, "band_gap_eV": 0.69, "magnetic_order": "antiferromagnetic"}, "run_times": {"this_property": ["HSE06 single point with band energies (24 atoms, 36 k-points, bands at 4 k-points, spin-polarised): 1.8 min on 16 vCPUs (Intel Xeon)."]}}